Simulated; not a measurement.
{"series": "Loss of I from MoIZ5 as a radical, in the gas", "what_changes": "the ligand Z, which stays", "about": "These values are gathered from the members' own records, and the series may have further members that aren't given here. A pair of members is compared in the methods that have both. The methods disagree on it if two put it in opposite orders, each by more than any stated margin, and it's otherwise too close to tell if one is within that margin. Signs are counted likewise. A percentage is null where the mean size is within the margin. Agreement between methods doesn't show that they're right.", "quantities": [{"quantity": "the reaction's enthalpy at 298 K, in kJ/mol", "methods_and_checks": ["Single points, in Gaussian bases, on PBE0-D3(BJ) structures, with shared vibrational and spin–orbit terms. CCSD(T) is in a triple-zeta basis, with MP2's correction to quadruple zeta. A member may never have been made. The check that follows covers only the members that are marked as within it. On 30 measured transition metals' bond enthalpies (nearly all to F, Cl or methyl, and none of them to Zr or Hf), ωB97M-V is off by a mean of 18 kJ/mol (4.8%), and passes the marks that were set beforehand."], "members": [{"member": "MoF5I (Z = F)", "note": "It's within the check. ωB97M-V's reaction energy is 36 kJ/mol below CCSD(T)'s 88 (both electronic), so the main value is unsure.", "ωB97M-V": 19.9, "PBE0-D3(BJ)": 61.9, "r²SCAN-D4": 107.9, "ωB97M(2)": 67.4, "CCSD(T)": 55.7}, {"member": "MoCl5I (Z = Cl)", "note": "It's within the check. ωB97M-V's reaction energy is 50 kJ/mol below CCSD(T)'s 24 (both electronic), so the main value is unsure.", "ωB97M-V": -56.1, "PBE0-D3(BJ)": 2.8, "r²SCAN-D4": 35.1, "ωB97M(2)": 8.7, "CCSD(T)": -6.2}], "agreement": {"margin": 4.0, "all methods": {"on_each_member's_sign": {"agree": 1, "disagree": 1}, "on_each_pair's_order": {"agree": 1, "disagree": 0}}, "PBE0-D3(BJ) against ωB97M-V": {"on_each_member's_sign": {"agree": 1, "disagree": 0, "too_close_to_tell": 1}, "on_each_pair's_order": {"agree": 1, "disagree": 0}, "mean_difference": 50.5, "mean_absolute_difference_as_percent_of_the_mean_size": 132.8, "mean_absolute_difference_in_changes_between_members_as_percent_of_their_mean_size": 22.2}, "r²SCAN-D4 against ωB97M-V": {"on_each_member's_sign": {"agree": 1, "disagree": 1}, "on_each_pair's_order": {"agree": 1, "disagree": 0}, "mean_difference": 89.6, "mean_absolute_difference_as_percent_of_the_mean_size": 235.8, "mean_absolute_difference_in_changes_between_members_as_percent_of_their_mean_size": 4.2}, "ωB97M(2) against ωB97M-V": {"on_each_member's_sign": {"agree": 1, "disagree": 1}, "on_each_pair's_order": {"agree": 1, "disagree": 0}, "mean_difference": 56.2, "mean_absolute_difference_as_percent_of_the_mean_size": 147.8, "mean_absolute_difference_in_changes_between_members_as_percent_of_their_mean_size": 22.8}, "CCSD(T) against ωB97M-V": {"on_each_member's_sign": {"agree": 2, "disagree": 0}, "on_each_pair's_order": {"agree": 1, "disagree": 0}, "mean_difference": 42.9, "mean_absolute_difference_as_percent_of_the_mean_size": 112.8, "mean_absolute_difference_in_changes_between_members_as_percent_of_their_mean_size": 18.6}}}, {"quantity": "the length of the bond that breaks, in Å", "methods_and_checks": ["Relaxed in PBE0-D3(BJ), in the DFT code. On 33 measured gas-phase bond lengths, PBE0-D3(BJ) is off by a mean of 0.009 Å (0.5%), and passes the marks that were set beforehand."], "members": [{"member": "MoF5I (Z = F)", "PBE0-D3(BJ)": 2.618}, {"member": "MoCl5I (Z = Cl)", "PBE0-D3(BJ)": 2.654}]}]}